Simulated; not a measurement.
{"formula": "ScZn12", "space_group": "I4/mmm", "property": "Raman spectrum", "method": {"name": "harmonic modes at Γ, from force constants by perturbation theory in r²SCAN", "program": "The DFT code, with our own scripts for the modes and their symmetries", "known_error": "In our tests on 8 metals, half of 23 measured Raman lines were met within 2.1%, but three were 13 to 15% off."}, "notes": ["The lines' areas aren't calculated.", "The k-points can move a metal's low modes far: in our tests a denser mesh raised one by half in one metal, and made a large imaginary one real in another."], "caution": "Some of these results are doubtful; see the notes after them.", "structure": {"cell": {"a": 8.656, "c": 5.095}, "sites": [["Sc", "2a", 0, 0, 0], ["Zn", "8f", 0.25, 0.25, 0.25], ["Zn", "8i", 0.3519, 0, 0], ["Zn", "8j", 0.2858, 0.5, 0]], "relaxed_in": "r²SCAN", "starting_structure": "a measured one from the Crystallography Open Database"}, "values": {"lines_allowed_by_symmetry": 8, "strongest_line_cm-1": null, "strongest_line_percent_of_area": null, "strongest_line_efficiency_1e-9_per_cm_per_sr": null, "total_efficiency_1e-9_per_cm_per_sr": null, "lines": [{"frequency_cm-1": 75, "symmetry": "B1g", "kinetic_energy_and_motion": "Zn 100%"}, {"frequency_cm-1": 81, "symmetry": "Eg", "kinetic_energy_and_motion": "Zn 100%"}, {"frequency_cm-1": 139, "symmetry": "Eg", "kinetic_energy_and_motion": "Zn 100%"}, {"frequency_cm-1": 145, "symmetry": "A1g", "kinetic_energy_and_motion": "Zn 100%"}, {"frequency_cm-1": 149, "symmetry": "B2g", "kinetic_energy_and_motion": "Zn 100%"}, {"frequency_cm-1": 167, "symmetry": "B1g", "kinetic_energy_and_motion": "Zn 100%"}, {"frequency_cm-1": 172, "symmetry": "A1g", "kinetic_energy_and_motion": "Zn 100%"}, {"frequency_cm-1": 226, "symmetry": "B2g", "kinetic_energy_and_motion": "Zn 100%"}], "optical_modes_by_where_symmetry_allows_them": {"Raman": "2A1g + 2B1g + 2B2g + 2Eg", "infrared": "4A2u + 7Eu", "neither Raman nor infrared": "A1u + 2A2g + 2B1u + 3B2u"}}, "ground_state": {"method": "r²SCAN", "program": "dft", "energy_above_hull_meV_per_atom": 0, "magnetic_order": "none"}, "notes_on_the_results": {"notes": ["In r²SCAN the crystal has no gap, so any laser would be in resonance.", "A separate calculation of its harmonic spectrum, by frozen waves, found no imaginary mode at its own wavevectors."]}, "run_times": {"this_property": ["r²SCAN DFPT Γ-point phonons with their ground state (13 atoms, 500 k-points): 19 min on 16 vCPUs (AMD EPYC)."]}}